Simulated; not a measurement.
{"material": "amorphous Ga₂O₃", "defect": "interstitial Li", "method": "These results are calculated by density functional theory, in the hybrid HSE06 unless a key names another functional. The film is modelled by 6 periodic cells, with no surface, which were chosen from 8 for a low energy and a wide gap. First the learned potential PET-MAD-S 1.6 quenched them from the melt at about 50 K/ps, with springs to keep hot anions from pairing. r²SCAN then aged each by keeping whichever of over 100 local disturbances lowered it, and r²SCAN+rVV10 relaxed it to zero stress. Plain r²SCAN then relaxed its atoms once more. Each site is a random hollow of a cell. The film only relaxes about the defect, and isn't melted or annealed with it, so an impurity that was there during growth may be bonded otherwise. The search can move the defect by a bond or more, and to another place at each charge. Our plane-wave PAW DFT code relaxed each charge at fixed volume and spin, first in r²SCAN (500 eV) from distorted starts and from the neighbouring charges' structures, and then in HSE06 (450 eV) from the best of those, at the k-point (¼, ¼, ¼), with Γ too for the band edges. Spin–orbit coupling and zero-point motion are left out. Charged cells have Kumagai and Oba's correction, and vertical levels that of Gake et al., both in our own code, with the film's dielectric constants from perturbation theory in r²SCAN, at Γ in one to three of its cells.", "known_error": "In our tests, mostly on vacancies, H and main-group guests in oxides and nitrides, a site's thermodynamic level in HSE06 moved by 0.05 eV in VASP at the same structures (root mean square), by 0.2 in a cell four times as large, and by 0.2 with 60% more starts, which moved a mean of six sites by 0.1. Most hardly moved, and a few by 1 eV or more. Those starts moved HSE06's vertical levels by 0.4 eV, and formation energies in both HSE06 and r²SCAN by 0.2, apart from two sites in Si₃N₄. Where we compared them, HSE06's gaps of such cells lay from about 1.5 eV under measured ones (SiO₂ and AlN) to about 1 over (Nb₂O₅), so whether a level near an edge is in a real film's gap isn't settled.", "check_against_measurements": "In HSE06, eleven vertical levels in amorphous oxides were 0.9 eV from measured absorption, photoemission and detrapping energies (root mean square), which misses our bar of 0.6, though an absorption also has the attraction that these leave out. The error in a change was 1.2 eV, against 2.1 for predicting none. HSE06's thermodynamic levels in two silicate glasses failed against redox potentials in melts: under 80% of pairs were in order, and changes were worse than predicting none. A melt compensates each charge and these cells don't, and the errors follow the defect's charge, by about 1 eV for each unit.", "definitions": "A level is the Fermi level at which two relaxed charges are equal in energy, whatever barrier lies between them. A vertical level keeps the atoms of its first charge, and has no attraction between electron and hole. Each method's edges are its own highest filled and lowest empty levels of the same cell with nothing added. They can be tail states, and they and the film's own traps can lie on the miscoordinated atoms that a fast quench leaves. U is the level at which a charge gains an electron less that at which it loses one. It is given only at sites where every carrier is on or beside the defect, and the spin on the Li changes in both steps with no bond between anions made or broken, so its mean needn't be the difference of the mean levels. A carrier counts as spread if under about half of it lies in a sphere of 15 atoms' volume. So small a cell can't hold a shallow, hydrogen-like state. A state with no unpaired electron is spin-restricted. Each method has its own state of each charge, which is the lowest that it found, except that one with a spread carrier has to be 0.7 eV lower to count, and one with a carrier trapped elsewhere 0.5 eV. Charges that weren't tried can be lower, as the film itself can trap further carriers. A bond is any contact within 0.45 Å of the covalent radii's sum that no third atom bridges at over 80°. Formation energies have the Fermi level at the method's own valence edge, and exchange atoms with bcc Li. They leave out what the glass itself gained, where undoing the defect shows a gain. If the Li held all the change, its formal valence would be the charge.", "charges_tried": ["+1", "0"], "sites": 6, "levels": [{"charges": "+1/0", "above_valence_edge_in_hse06_ev": null, "below_conduction_edge_in_hse06_ev": null, "above_valence_edge_by_site_in_hse06_ev": [null, null, null, null, null, null], "notes_on_hse06": ["At all 6 sites there is no value, as a carrier is spread over the cell at charge 0."]}], "states_in_hse06": [{"charge": "+1", "sites_where_it_is_the_lowest_of_the_charges_tried_somewhere_in_the_gap": 6, "sites_by_unpaired_electrons": {"0": 6}, "bonds_of_the_added_Li": {"O": {"mean_number": 4.2, "mean_length_angstrom": 2.02}}, "formation_energy_in_r2scan_ev": {"mean": -3.89, "standard_deviation": 0.34, "sites": 6}}, {"charge": "0", "sites_by_where_its_carriers_lie": {"some spread over the cell": 6}, "sites_where_it_is_the_lowest_of_the_charges_tried_somewhere_in_the_gap": 0}], "film": {"cells": 6, "atoms_in_a_cell": {"Ga": 42, "O": 63}, "atoms_of_all_its_cells_by_number_of_bonds_in_r2scan": {"Ga": {"4": 111, "5": 120, "6": 21}, "O": {"2": 10, "3": 322, "4": 46}}, "density_in_r2scan_rvv10_g_per_cm3": 5.35, "static_dielectric_constant_in_r2scan": 11.3, "electronic_dielectric_constant_in_r2scan": 3.55, "gap_in_hse06_ev": 3.75, "gap_in_r2scan_ev": 2.55, "cells_found_to_trap_one_hole_stably_with_nothing_added_in_hse06": "6 of 6", "level_of_that_hole_above_valence_edge_in_hse06_ev": {"mean": 0.84, "standard_deviation": 0.19, "sites": 6}, "cells_found_to_trap_one_electron_stably_with_nothing_added_in_hse06": "0 of 6"}, "run_times": ["a batch of r²SCAN relaxations in our DFT code, 36 runs (105 to 106 atoms): 14 to 706 s each on 16 vCPUs (AMD EPYC).", "a batch of r²SCAN single points in our DFT code, 6 runs (105 atoms): 9 to 13 s each on 16 vCPUs (AMD EPYC).", "a batch of HSE06 relaxations in our DFT code, 24 runs (105 to 106 atoms): 67 to 876 s each on 16 vCPUs (AMD EPYC).", "a batch of HSE06 single points in our DFT code, 6 runs (105 atoms): 29 to 35 s each on 16 vCPUs (AMD EPYC)."]}